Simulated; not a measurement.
{"formula": "K3Pm2TmSe6", "space_group": "C2/m", "property": "effective masses", "method": {"name": "r²SCAN+rVV10 without spin–orbit coupling or phonons, as the bare bands' conductivity masses, averaged over each edge's carriers at 300 K", "program": "Our DFT code and BoltzTraP2 26.3.1", "known_error": "We have no test with 4f electrons in the core, and in our tests against HSE06 with spin–orbit coupling, r²SCAN's mean masses were 8% off for the electrons of 12 semiconductors and 13% off for the holes of nine, which were mostly too light."}, "notes": ["A carrier's mass is the harmonic mean over directions.", "The distance to the next band is the least at one k-point, among the states within 0.1 eV of the edge.", "Real 4f levels, which are left out, can lie within the gap, and then take the place of a band edge.", "Coordinates of k are in the reciprocal axes of the conventional cell.", "The remaining notes are on the crystal's structure and ground state.", "Pm and Tm are calculated as trivalent, with their 4f electrons held in the core, so those moments and levels are left out. Their PAW files are pslibrary's, regenerated with an added f projector that was set by agreement with VASP.", "Tm's empty 4f level may really lie below the conduction band, and narrow the gap.", "The gap in r²SCAN+rVV10 is usually too narrow, unless a real 4f level lies inside it."], "values": {"electron_mass_mₑ": 0.53, "electron_masses_by_direction_mₑ": {"along b": 0.47, "along a": 0.47, "normal to the ab plane": 0.73}, "electron_density_of_states_mass_mₑ": 1.4, "effective_density_of_conduction_states_at_300_K_per_cm3": 4e+19, "conduction_bottom_at": "zone-boundary point k = (0, 1, 0)", "distance_to_the_next_conduction_band_eV": 0.35, "hole_mass_mₑ": 0.72, "hole_masses_by_direction_mₑ": {"along a": 0.52, "along b": 0.52, "normal to the ab plane": 2.9}, "hole_density_of_states_mass_mₑ": 1.3, "effective_density_of_valence_states_at_300_K_per_cm3": 3.8e+19, "valence_top_at": "Γ", "distance_to_the_next_valence_band_eV": 0.0}, "structure": {"cell": {"a": 7.32, "b": 12.683, "c": 7.945, "beta": 107.9}, "sites": [["K", "2a", 0, 0, 0], ["K", "4g", 0, 0.3313, 0], ["Pm", "4h", 0, 0.1664, 0.5], ["Tm", "2d", 0, 0.5, 0.5], ["Se", "4i", 0.2468, 0, 0.7105], ["Se", "8j", 0.2317, 0.3382, 0.7099]], "relaxed_in": "r²SCAN+rVV10", "starting_structure": "a calculated one from the Alexandria database"}, "ground_state": {"method": "r²SCAN+rVV10", "program": "our DFT code", "energy_above_hull_meV_per_atom": 4, "magnetic_order_without_4f_moments": "none"}, "notes_on_the_results": {"notes": ["Two bands meet at the valence top, to within 5 meV."]}, "run_times": {"this_property": ["Our DFT code, r²SCAN+rVV10 single point with band energies, 6 runs (12 atoms, 30 k-points): from 12 s (bands at 214 k-points) to 48 s (bands at 320 k-points) on 16 vCPUs, summing to 2.5 min.", "BoltzTraP2, band interpolation and Boltzmann transport (12 atoms, 6 bands, 776 irreducible k-points): 26 s on 4 vCPUs (Intel Xeon).", "Together these used 43 vCPU-minutes."]}}